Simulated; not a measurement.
{"formula": "SrIn2GeSi", "space_group": "P3m1", "property": "plasma frequency and Fermi velocity", "method": {"name": "r²SCAN", "program": "The DFT code and BoltzTraP2 26.3.1", "known_error": "In our tests on 28 metals, its plasma frequencies missed the measured ones by 13% in the median and were mostly too high, most of all in the magnets Fe and FeSn, at 1.7 and 2.6 times the measured."}, "notes": ["BoltzTraP2 interpolated the bands from 1325 irreducible k-points. The sums over the Fermi surface are at 300 K, without spin–orbit coupling. The plasma frequency is Drude's, unscreened. All electrons are taken to have one mean free path λ, which isn't calculated. Correlations that make electrons heavier are left out."], "values": {"plasma_frequency_eV": 1.5, "rms_fermi_velocity_1e5_m_per_s": 5.09, "resistivity_times_mean_free_path_1e-16_ohm_m2": 126, "lowest_plasma_frequency_eV": 1.17, "highest_plasma_frequency_eV": 1.63, "resistivity_times_mean_free_path_along_best_axis_1e-16_ohm_m2": 113, "resistivity_times_mean_free_path_along_worst_axis_1e-16_ohm_m2": 164}, "structure": {"cell": {"a": 4.473, "c": 7.616}, "sites": [["Sr", "1a", 0, 0, 0], ["In", "1b", "1/3", "2/3", 0.3595], ["In", "1c", "2/3", "1/3", 0.636], ["Ge", "1b", "1/3", "2/3", 0.7468], ["Si", "1c", "2/3", "1/3", 0.2606]], "relaxed_in": "r²SCAN", "starting_structure": "a calculated one from the Open Quantum Materials Database"}, "ground_state": {"method": "r²SCAN", "program": "dft", "energy_above_hull_meV_per_atom": 62, "magnetic_order": "none"}, "notes_on_the_results": {"notes": ["The plasma frequency is 1.63 eV in the ab plane and 1.17 along c, with a root mean square of 1.50. On their own k-mesh, these sums have 0.087 states per eV and atom at the Fermi level.", "The resistivity times λ is 113 × 10⁻¹⁶ Ω m² in the ab plane and 164 along c, with a harmonic mean of 126."]}, "run_times": {"this_property": ["r²SCAN single point with band energies, 2 runs (5 atoms, 375 k-points): 14 s (bands at 76 k-points) and 20 s (bands at 202 k-points) on 4 vCPUs (AMD EPYC).", "r²SCAN single point with band energies, 5 runs (5 atoms, 375 k-points): from 7 s (bands at 320 k-points) to 25 s (bands at 1,325 k-points) on 16 vCPUs, summing to 60 s.", "BoltzTraP2, band interpolation and Boltzmann transport, 4 runs (5 atoms): from 4 s (3 bands, 76 irreducible k-points) to 12 s (4 bands, 1,325 irreducible k-points) on 4 vCPUs (Intel Xeon), summing to 26 s.", "Together these used 20 vCPU-minutes."]}}